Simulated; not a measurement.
{"property": "core-level binding energies and their shifts (XPS)", "surface": "bare hexagonal La₂O₃(0001)", "species": "SiH2I2 (diiodosilane), after a reaction on the surface. It is split into H2ISi (bonded to the surface's La and O) and I (bonded to the surface's La). Within the adsorbate 1 I–Si bond opened. Within the slab 1 La–O bond formed.", "structure_from": "r²SCAN+rVV10 in our DFT code relaxed it, after a search with a learned potential. That search was for the whole adsorbate and met this product on the way, so other products may lie lower, and the barrier to it wasn't calculated. In that functional it lies at -2.78 eV from the clean slab and the free adsorbate.", "series": ["Core levels of the products of the adsorption of the disubstituted silanes, SiH2X2, on bare hexagonal La₂O₃(0001), changing the group X", "Core levels of the products of the adsorption of SiH2I2 on bare oxides, changing the oxide"], "slab": "The slab was cut from the bulk crystal, with 2 layers of five planes, of which the lowest is held. Its back is bare and relaxed. Here its cell has 54 O, 36 La, Si, 2 H and 2 I in all, on 1.20 nm², which makes 0.83 of the added species per nm².", "definition": "A binding energy is the energy that takes one electron out of that atom's core shell, with the other electrons relaxed and the nuclei held, as in the main line of an X-ray photoelectron spectrum (XPS). It counts from the clean face's vacuum level, with the substrate's own lines held where they are on the clean face, as spectra are aligned in practice. A measured spectrum counts from the sample's Fermi level, and so lies several eV lower, so it's the distances between the lines here, the substrate's included, that compare with one. A shift is this line less the other, so that a positive one is a higher binding energy. Its initial-state part is the change in the depth of the shell's Kohn–Sham level without a hole, and its final-state part is the rest, which is negative where the hole is better screened. Satellites, multiplets and vibrations are left out.", "method": "Plane-wave PAW DFT in VASP 6.6.1, in r²SCAN, HSE06 and PBEsol, all on that one structure, with a cutoff of 450 eV, real-space projectors, Gaussian smearing of 0.05 eV, the Γ point, and the Coulomb kernel cut off across the vacuum. The PAW files are O, La, Si_GW, H and I. Each energy is the difference of two self-consistent total energies, with and without the hole (ΔSCF). The hole is spherical and has no spin, and the rest of the core is frozen. The runs have no spin. The electron leaves the slab. Our own classical correction turns the thin slab, with a hole in every cell, into a thick solid with one hole. It treats the hole as a charge in a layered dielectric (after Komsa and Pasquarello, Phys. Rev. Lett. 110, 095505, 2013), whose permittivity is the slab's own answer to a field in r²SCAN. With a hole the bands' fillings are held, with few or no empty bands, so VASP's warnings of too few bands and of their order are expected. The energy is minimised until a step gains under 3 meV, or for at most 16 steps (twice, if those still gain over 30), in PBEsol from the ground state's orbitals, and then in each other functional from the last one's. That aims at the state which grows out of the ground state, though where the hole pulls an empty level down, electrons can drift into it. Charges are Bader's, from critic2, and count the hole's own. They're only a rough guide to a shift, since a hole makes its atom's basin swell, and the border between two atoms of one element moves easily. So a species' gain of Bader electrons overstates what the hole draws from the slab, most of all where its atom is bonded to the surface. A bond here is a distance within about 0.4 Å of the sum of two covalent radii. For H that is 0.3 Å, so a line's fragment may be named without an H that bridges to the surface.", "scale": "The calculation gives only differences, so each functional is made to match one measured line of each element, which no shift depends on: Si 2p3/2 at 107.1 eV in SiH4 gas (our estimate from the 107.3 eV that Ozaki et al., 2016 give for Si 2p, which we take for the doublet's centre); I 3d5/2 at 627.56 eV in HI gas (as given by Beach, 1985); O 1s at 539.9 eV in H2O gas (as given by Ozaki et al., 2016).", "known_errors": "Our lab check was on OH, water and small molecules on oxides, half of them on TiO₂. r²SCAN missed 14 measured shifts between two lines of one element in one sample by 0.30 eV on average, or 11% of their mean size (HSE06 by 0.31 eV and PBEsol by 0.29 eV), and by 1.1 at most, and had the right sign in 14 of the 14 of 0.2 eV or more. It missed 4 distances between lines of unlike elements by 0.34 eV on average, or 0.16% (HSE06 by 0.26 eV and PBEsol by 0.53 eV), and by 0.5 at most. That met our own marks. It had no case like this one, with such a species on this sort of substrate, so these values' errors may be larger. On the molecules by which we chose the PAW files, r²SCAN's shifts differed on average from those of all-electron PySCF, whose whole core relaxes, by 0.18 eV for Si (7%; 6 molecules; 0.11 eV in the final-state part alone), 0.05 eV for I (1%; 3 molecules; 0.32 eV in the final-state part alone) and 0.03 eV for O (2%; 8 molecules; 0.05 eV in the final-state part alone). In tests on a few insulators and semiconductors, a line moved by 0.03 eV on average and 0.16 at most with the holes twice as far apart, at the same coverage (21 holes, in PBEsol); by 0.03 eV on average and 0.10 at most with a thicker slab (9 holes, in PBEsol); by 0.01 eV on average and 0.08 at most with a finer k-mesh (15 holes, in PBEsol); by 0.03 eV on average and 0.13 at most with a cutoff of 600 eV and exact projectors (9 holes, in r²SCAN). Between our thin slabs of one compound, the distance of the substrate's own lines from each other varies by up to about 0.4 eV (0.7 in SrTiO₃). No shift of a surface species from a free molecule was checked against measurements, and such a one also has the error of the face's vacuum level. The lines are for this coverage, and include the field of the species in the other cells. In three PBEsol tests outside metals, a quarter of the coverage moved a line by 0.14 to 0.37 eV, or 14 to 27% of the species' change to the vacuum level. A line also depends on its structure: bonds 0.02 Å shorter moved one molecule's Hf 4f by 0.22 eV.", "not_calculated": "La's line, which charge transfer splits in two.", "substrate": {"about": "Its own lines are of a hole on one atom near the clean slab's middle, which is only 5 Å under its outermost atoms, moved by their initial-state shifts to the mean of that element's atoms there.", "doubt": "The energy of the hole in O was slow to settle, so such a line, and the shifts from it, are less sure.", "binding_energy_eV": {"O 1s": {"r²SCAN": 533.14, "HSE06": 533.09, "PBEsol": 533.43}}, "electronic_permittivity_in_the_slab's_middle_in_r²SCAN": 4.4, "change_of_the_vacuum_level_from_the_clean_face's_in_r²SCAN_eV": 0.71}, "lines": [{"line": "Si 2p3/2", "atom": "Si1", "which_is": "Si in H2ISi, bonded to 2 H and I, and to O of the surface", "atoms_like_it_with_itself": 1, "bond_lengths_ang": {"H": [1.48, 1.49], "I": [2.47], "surface O": [1.62]}, "height_over_the_clean_face's_outermost_heavy_atom_ang": 2.1, "doubt": "Its energy was slow to settle, as La₂O₃'s is without a hole too, and so is a little less sure.", "binding_energy_eV": {"r²SCAN": 106.34, "HSE06": 106.45, "PBEsol": 106.23}, "shifts": [{"from": "free SiH2I2's Si bonded to 2 H and 2 I", "eV": {"r²SCAN": -1.68, "HSE06": -1.63, "PBEsol": -1.74}, "initial-state_part_in_r²SCAN_eV": -0.92, "final-state_part_in_r²SCAN_eV": -0.76}], "in_r²SCAN": {"bader_charge_without_and_with_the_hole_e": [2.67, 1.83], "species'_gain_of_bader_electrons_with_the_hole": 0.31, "correction_for_the_hole's_images_already_included_eV": 3.2}}, {"line": "I 3d5/2", "atom": "I2", "which_is": "I, bonded to 3 La of the surface", "atoms_like_it_with_itself": 1, "bond_lengths_ang": {"surface La": [3.5, 3.52, 3.54]}, "height_over_the_clean_face's_outermost_heavy_atom_ang": 2.1, "doubt": "Its energy was slow to settle, as La₂O₃'s is without a hole too, and so is a little less sure.", "binding_energy_eV": {"r²SCAN": 623.44, "HSE06": 623.49, "PBEsol": 623.52}, "shifts": [{"from": "free SiH2I2's I bonded to Si", "eV": {"r²SCAN": -3.19, "HSE06": -3.15, "PBEsol": -3.13}, "initial-state_part_in_r²SCAN_eV": -1.85, "final-state_part_in_r²SCAN_eV": -1.34}], "in_r²SCAN": {"bader_charge_without_and_with_the_hole_e": [-0.73, 0.04], "species'_gain_of_bader_electrons_with_the_hole": 0.19, "correction_for_the_hole's_images_already_included_eV": 3.12}}, {"line": "I 3d5/2", "atom": "I3", "which_is": "I in H2ISi, bonded to Si, and to La of the surface", "atoms_like_it_with_itself": 1, "bond_lengths_ang": {"Si": [2.47], "surface La": [3.66]}, "height_over_the_clean_face's_outermost_heavy_atom_ang": 3.1, "doubt": "Its energy was slow to settle, as La₂O₃'s is without a hole too, and so is a little less sure.", "binding_energy_eV": {"r²SCAN": 625.13, "HSE06": 625.18, "PBEsol": 625.11}, "shifts": [{"from": "free SiH2I2's I bonded to Si", "eV": {"r²SCAN": -1.51, "HSE06": -1.46, "PBEsol": -1.54}, "initial-state_part_in_r²SCAN_eV": -0.49, "final-state_part_in_r²SCAN_eV": -1.02}], "in_r²SCAN": {"bader_charge_without_and_with_the_hole_e": [-0.6, 0.11], "species'_gain_of_bader_electrons_with_the_hole": 0.16, "correction_for_the_hole's_images_already_included_eV": 3.29}}, {"line": "O 1s", "atom": "O4", "which_is": "surface O bonded to 3 La, and to Si of the species", "atoms_like_it_with_itself": 1, "bond_lengths_ang": {"La": [2.59, 2.64, 2.68], "species Si": [1.62]}, "height_over_the_clean_face's_outermost_heavy_atom_ang": 0.5, "doubt": "Its energy was slow to settle, as La₂O₃'s is without a hole too, and so is a little less sure.", "binding_energy_eV": {"r²SCAN": 535.6, "HSE06": 535.6, "PBEsol": 535.66}, "shifts": [{"from": "the substrate's own line", "eV": {"r²SCAN": 2.46, "HSE06": 2.51, "PBEsol": 2.23}, "initial-state_part_in_r²SCAN_eV": 1.63, "final-state_part_in_r²SCAN_eV": 0.83}], "in_r²SCAN": {"bader_charge_without_and_with_the_hole_e": [-1.57, -0.92], "correction_for_the_hole's_images_already_included_eV": 3.05}}, {"line": "O 1s", "atom": "O5", "which_is": "surface O bonded to 4 La", "atoms_like_it_with_itself": 1, "bond_lengths_ang": {"La": [2.35, 2.38, 2.39, 2.42]}, "height_over_the_clean_face's_outermost_heavy_atom_ang": -1.1, "doubt": "Its energy was slow to settle, as La₂O₃'s is without a hole too, and so is a little less sure.", "binding_energy_eV": {"r²SCAN": 532.81, "HSE06": 532.8, "PBEsol": 533.13}, "shifts": [{"from": "the substrate's own line", "eV": {"r²SCAN": -0.32, "HSE06": -0.29, "PBEsol": -0.29}, "initial-state_part_in_r²SCAN_eV": -0.4, "final-state_part_in_r²SCAN_eV": 0.08}], "in_r²SCAN": {"bader_charge_without_and_with_the_hole_e": [-1.35, -0.85], "correction_for_the_hole's_images_already_included_eV": 2.83}}], "agreement_of_the_functionals": {"shifts_whose_sign_they_agree_on": 5, "shifts_whose_sign_they_disagree_on": 0, "their_mean_span": "0.11 eV, or 6% of the shifts' mean size"}, "clean_face's_top_atoms'_binding_energies_in_r²SCAN_eV": ["O bonded to 3 La, 0.0 Å deep: 533.11", "O bonded to 6 La, 2.1 Å deep: 532.89"], "structure": {"about": "In Å, with z along the outward normal. The atoms with lines are numbered, and the rest of the species and the slab's nearest atoms follow.", "cell_ang": [[11.786, 0.0, 0.0], [-5.893, 10.207, 0.0], [0.0, 0.0, 24.0]], "atoms": ["Si1 0.00 0.00 0.00", "I2 -2.23 3.47 -0.06", "I3 -1.96 -1.15 0.96", "O4 -0.24 0.20 -1.59", "O5 -2.33 3.55 -3.26", "H 1.15 -0.93 0.19", "H 0.21 1.25 0.75", "La -0.29 2.48 -2.80", "La -2.29 5.86 -2.67", "La -4.33 2.38 -2.67", "La -2.27 3.56 -5.68", "La 1.74 -1.07 -2.78", "La -2.37 -1.03 -2.67", "O -0.01 4.77 -4.24", "O -4.59 4.88 -4.26", "O -2.13 0.86 -4.14", "O 1.48 1.24 -4.10", "O -4.21 6.95 -2.03", "O -0.23 -2.01 -4.15", "O 3.61 0.14 -2.14"]}, "run_times": ["the ground state of a slab in VASP, in PBEsol and then r²SCAN and then HSE06, with its answer to a field (95 atoms): 3,205 s on 16 vCPUs (Intel Xeon).", "a core hole of a slab in VASP, in PBEsol and then r²SCAN and then HSE06, 5 runs (95 atoms): 1,300 to 2,175 s each on 16 vCPUs (AMD EPYC, Intel Xeon)."]}